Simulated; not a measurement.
{"formula": "K2NbI8", "space_group": "C2/m", "property": "plasma frequency and Fermi velocity", "method": {"name": "r²SCAN+rVV10", "program": "The DFT code and BoltzTraP2 26.3.1", "known_error": "In our tests on 28 metals, its plasma frequencies missed the measured ones by 13% in the median and were mostly too high, most of all in the magnets Fe and FeSn, at 1.7 and 2.6 times the measured."}, "notes": ["BoltzTraP2 interpolated the bands from 6679 irreducible k-points. The sums over the Fermi surface are at 300 K, without spin–orbit coupling. The plasma frequency is Drude's, unscreened. All electrons are taken to have one mean free path λ, which isn't calculated. Correlations that make electrons heavier are left out.", "These are the figures of the magnetic order that is given, and can change much with that order.", "The remaining notes are on the crystal's structure and ground state.", "Without a U, r²SCAN+rVV10 can turn an insulating oxide or halide with moments into a metal.", "r²SCAN+rVV10 can give a metal moments that are too large, or that the real one lacks, and can choose the wrong order."], "caution": "Some of these results are doubtful; see the notes after them.", "structure": {"cell": {"a": 14.244, "b": 11.615, "c": 6.454, "beta": 105.47}, "sites": [["K", "4i", 0.2834, 0, 0.9062], ["Nb", "2a", 0, 0, 0], ["I", "4i", 0.1719, 0, 0.3361], ["I", "4i", 0.4926, 0, 0.7404], ["I", "8j", 0.0776, 0.1702, 0.7964]], "relaxed_in": "r²SCAN+rVV10", "starting_structure": "a calculated one from the Alexandria database"}, "values": {"plasma_frequency_eV": 2.16, "rms_fermi_velocity_1e5_m_per_s": 6.58, "resistivity_times_mean_free_path_1e-16_ohm_m2": 106, "lowest_plasma_frequency_eV": 0.09, "highest_plasma_frequency_eV": 3.74, "resistivity_times_mean_free_path_along_best_axis_1e-16_ohm_m2": 35.6, "resistivity_times_mean_free_path_along_worst_axis_1e-16_ohm_m2": null, "spin_polarisation_of_current_percent": 8}, "ground_state": {"method": "r²SCAN+rVV10", "program": "dft", "energy_above_hull_meV_per_atom": 111, "magnetic_order": "ferromagnetic", "kind_of_order_is_decided_in_this_method": false}, "notes_on_the_results": {"notes": ["The plasma frequency is 3.74 eV along c, 0.10 normal to the bc plane and 0.09 along b, with a root mean square of 2.16.", "The resistivity times λ is 35.6 × 10⁻¹⁶ Ω m² along c, 6900 normal to the bc plane and 9300 along b, with a harmonic mean of 106. A product of over 999 isn't given as a value, since it is only rough, and the k-mesh's noise can make it far too low.", "The mean plasma frequency is 1.58 eV for the majority spin and 1.47 eV for the minority spin, which add in squares. In these sums the two spins have 0.17 and 0.02 states per eV and atom, with root-mean-square velocities of 5.12 and 13.5 × 10⁵ m/s. With one relaxation time, the current's spin polarisation is 8%, in favour of the majority spin.", "A plasma frequency under 0.2 eV may be mostly the k-mesh's noise.", "Its free electrons move almost only along one direction. Such a metal often opens a gap by a Peierls distortion, which needs a larger cell or less symmetry than the relaxation allows.", "The remaining notes are on the crystal's structure and ground state.", "The magnetic order is undecided, since the lowest states are too close to rank with confidence."]}, "run_times": {"this_property": ["r²SCAN+rVV10 single point with band energies, 43 runs (11 atoms, 216 k-points, spin-polarised): from 43 s (bands at 47 k-points) to 7.8 min (bands at 667 k-points) on 16 vCPUs, summing to 2.0 h.", "BoltzTraP2, band interpolation and Boltzmann transport, 5 runs (11 atoms, 7 bands): from 2 s (47 irreducible k-points) to 38 s (2,405 irreducible k-points) on 4 vCPUs (AMD EPYC), summing to 54 s.", "BoltzTraP2, band interpolation and Boltzmann transport (11 atoms, 7 bands, 6,679 irreducible k-points): 2.3 min on 32 vCPUs (AMD EPYC).", "Together these used 33 vCPU-hours."]}}